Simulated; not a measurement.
{"formula": "Sr2IrGa", "space_group": "R3m", "property": "one free layer's structure and bands, and the energy to peel it off the crystal", "method": {"name": "r²SCAN+rVV10", "program": "dft", "known_error": "In our tests its exfoliation energies lay within the wide scatter of measurements for three crystals and 35% under the one measurement for a fourth, and of gapless layers only graphene has been compared, whose work function it put 0.3 eV too low."}, "notes": ["Those differ slightly, which adds to the error of any difference between the runs, and can by itself fail a check.", "The layer's values leave out spin–orbit coupling.", "The layer was relaxed with about 14 Å of vacuum between its images, keeping its symmetry, and wasn't tested for distortions or unstable vibrations. Its cell is converged to about 0.3% by its stress, with any steps made between relaxations in fixed cells.", "The space group and the ground state are the bulk crystal's, as are the sizes of the errors in the later notes, though their warnings about the method hold for the layer too."], "caution": "Some of these results are doubtful; see the notes after them.", "values": {"exfoliation_energy_meV_per_Å2": 41.1, "exfoliation_energy_meV_per_atom": 164, "layer_band_gap_eV": 0.0, "layer_states_at_fermi_level_per_eV_per_atom": 0.62, "layer_work_function_eV": 2.7, "layer_magnetic_order": "none", "layer_thickness_between_outermost_nuclei_Å": 3.94, "layer_strain_when_freed_percent": 1.3, "layer_spacing_in_the_crystal_Å": 8.14, "shortest_contact_between_layers_Å": 4.69}, "structure": {"free_layer": {"layer_group_in_its_standard_setting": "p-6m2", "cell": {"a": 4.347, "b": 4.347, "gamma": 120.0}, "columns": ["element", "x", "y", "height_Å"], "atoms": [["Sr", 0.0, 0.0, -1.972], ["Sr", 0.0, 0.0, 1.972], ["Ir", 0.3333, 0.6667, 0.0], ["Ga", 0.6667, 0.3333, 0.0]], "relaxed_in": "r²SCAN+rVV10"}, "bulk_crystal": {"cell": {"a": 4.289, "c": 24.413}, "sites": [["Sr", "3a", 0, 0, 0], ["Sr", "3a", 0, 0, 0.1702], ["Ir", "3a", 0, 0, 0.4182], ["Ga", "3a", 0, 0, 0.7518]], "relaxed_in": "r²SCAN+rVV10", "starting_structure": "a calculated one from the Open Quantum Materials Database"}}, "ground_state": {"method": "r²SCAN+rVV10", "program": "dft", "energy_above_hull_meV_per_atom": 0, "magnetic_order": "none"}, "notes_on_the_results": {"notes": ["The shortest contact between the crystal's layers is Sr–Sr, which may be partly a chemical bond, unlike those in the van der Waals crystals of our tests."]}, "run_times": {"this_property": ["r²SCAN+rVV10 single point (4 atoms, 1,352 k-points): 45 s on 4 vCPUs (AMD EPYC).", "r²SCAN+rVV10 single point (4 atoms, 1,352 k-points): 26 s on 16 vCPUs (AMD EPYC).", "r²SCAN+rVV10 single point, 4 runs (4 atoms, 169 k-points, cell with vacuum): from 15 s to 68 s (spin-polarised) on 4 vCPUs (AMD EPYC), summing to 2.7 min.", "r²SCAN+rVV10 relaxation in a fixed cell, 3 runs (4 atoms, 169 k-points, cell with vacuum, 4 steps): 60 to 71 s each on 4 vCPUs (AMD EPYC), summing to 3.2 min.", "r²SCAN+rVV10 single point with band energies (4 atoms, 169 k-points, bands at 90 k-points, cell with vacuum): 31 s on 4 vCPUs (AMD EPYC).", "Together these used 36 vCPU-minutes."]}}